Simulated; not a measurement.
{"formula": "La3Pd2Sn3", "space_group": "Cmcm", "property": "optical response and colour of a metal", "method": {"name": "r²SCAN", "program": "dft", "known_error": "In our tests on 21 metals, its reflectance near 633 nm missed the measured one by 4 percentage points in the median, but by 19 to 28 in copper, TiN and AuAl₂, and in an earlier test by 38 in VN."}, "notes": ["The spectrum is that of independent particles, without local fields or spin–orbit coupling. The free electrons' damping isn't calculated, but taken as 0.1 eV. The transitions between bands are smeared by 0.1 eV, and their lifetimes, which would smooth peaks and dips, are left out.", "A reflectance is a flat surface's at normal incidence, and the colour is that of its mirror reflection in daylight. They and ε are means over polarisations. The film is free-standing and has that mean ε, and the sunlight is AM1.5G. The sphere is far smaller than the wavelength, and a value for a range is a mean over photon energy.", "r²SCAN misplaces the f levels of La, so the transitions from or to them are unreliable.", "The lowest plasmon is taken as the first energy at which ε₁ rises through zero with an ε₂ under 2, or under 5 if that zero is sharp. The strongest peak of energy loss can lie far higher. Over 8 eV ε₁ often grazes zero, so the plasmon can be many eV wide, and another zero could have counted. Its energy hasn't been tested against measurement."], "structure": {"cell": {"a": 4.721, "b": 11.319, "c": 15.935}, "sites": [["La", "4c", 0, 0.1329, 0.25], ["La", "8f", 0, 0.4058, 0.1072], ["Pd", "8f", 0, 0.3027, 0.6033], ["Sn", "4c", 0, 0.8362, 0.25], ["Sn", "8f", 0, 0.1202, 0.038]], "relaxed_in": "r²SCAN", "starting_structure": "a calculated one from the Alexandria database"}, "values": {"unscreened_plasma_energy_of_free_electrons_eV": 2.27, "least_unscreened_plasma_energy_over_polarisations_eV": 1.68, "polarisation_of_plasmon_and_onset": "along a", "lowest_plasmon_eV": 12.4, "interband_onset_eV": null, "reflectance_percent": {"450 nm": 44, "550 nm": 47, "633 nm": 49, "650 nm": 49}, "permittivity_at_633_nm": {"ε1": 3.9, "ε2": 18}, "interband_ε2": {"0.5 eV": 37, "0.75 eV": 30, "1 eV": 25, "1.25 eV": 22, "1.5 eV": 19, "2 eV": 18, "3 eV": 12, "5 eV": 8.5}, "colour_CIELAB": {"L*": 74, "a*": 0, "b*": 3, "C*": 3}, "sunlight_absorbed_by_an_opaque_piece_percent": 51, "daylight_through_a_10_nm_film_percent": 28, "width_of_hyperbolic_range_eV": 0.0, "absorption_of_a_small_sphere_in_water_um2_per_um3": {"400 to 700 nm": 16, "700 to 1350 nm": 5.7}, "mean_interband_ε2_from_800_to_2500_nm": 27}, "ground_state": {"method": "r²SCAN", "program": "dft", "energy_above_hull_meV_per_atom": 9, "magnetic_order": "none"}, "notes_on_the_results": {"notes": ["The free electrons' plasma energy is 2.27 eV (2.8 along a, 2.3 along b and 1.7 along c). The plasmon is given for light polarised along a, where the crystal conducts best. That polarisation's ε₁ first rises through zero at 0.60 eV, but with an ε₂ of 29 that is too damped to count as a plasmon. The lowest zero that is sharp, or has little loss, is the plasmon at 12.40 eV.", "Up to 8 eV, the mean ε₂ of the transitions between bands has a local peak of 38 at 0.6 eV. For light polarised along a, the ε₂ of the transitions between bands is already over 1 at 0.3 eV, the lowest energy that is looked at, so no onset is given. A clear window, in which it stays under 1 just above the plasmon, is looked for only where the plasmon lies under 5 eV.", "At 633 nm, depending on the polarisation, it reflects 46% along a, 54% along b and 47% along c, a contrast of 8 points.", "The absorption of a small sphere of it in water has no strong, clear peak between 0.5 and 5 eV, but rises to 59 μm² per μm³ by 5 eV. The sphere's plasmon needs ε₁ near −3.5 and a small ε₂.", "From 2.02 eV to 2.76 eV, ε₁ is negative for one polarisation and positive for another, and that is the widest of several such stretches. But to count as hyperbolic it has to be larger in size than ε₂ in both, and no such range is 0.05 eV wide. Within that stretch it comes nearest at 2.44 eV, where ε is 3.7 + 15i along a, −1.2 + 14i along b and 3.3 + 14i along c."]}, "run_times": {"this_property": ["r²SCAN single point with independent-particle optics (16 atoms, 160 k-points, 40-point k-mesh for the optics, 321 bands, k·p interpolation between the k-points): 1.7 min on 16 vCPUs (AMD EPYC)."]}}